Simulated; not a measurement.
{"formula": "Ca6Mg3In", "space_group": "P2_1/m", "property": "orbital make-up of the electronic states", "method": {"name": "r²SCAN, with Löwdin's projections of the states", "program": "our DFT code", "known_error": "In our tests on 61 crystals, our DFT code and VASP agreed within 0.05 eV on a centre and 1 point on a share nine times in ten, but another choice of orbitals often changes a share by 10 to 60% of itself, and typically moves a centre by 0.1 eV, or by 0.3 for an early metal's d and 0.7 for a metal's p."}, "notes": ["Our DFT code projects the states on free atoms' orbitals, made orthogonal by Löwdin's method, and our own script averages over energy, so counts and shares are approximate.", "A shell's centre is the mean energy of the middle 80% of its filled states, over all its element's atoms, and its marks are the means around their 10% and 90% points. Its count includes its share of the bonds, so a formally empty shell has one too.", "Energies are from the Fermi level, and states are counted down to −17 eV. A shell may have gaps between its marks, so its centre is a mean and needn't be a level. Weight in a distant band can pull a mark far out, and the centre too.", "Densities of states are of both spins, and are converged to about 5%, except beside narrow peaks and in dips. Those at the Fermi level are averaged over about 0.1 eV, so beside a steep edge they take in its tail.", "The rest of the states lies in shells that aren't named, such as most elements' outer s, or in no orbital, as between the atoms. Most metals' empty p shells aren't projected on, so their neighbours' counts and shares take in part of that weight.", "The empty d shell of Ca is projected on for the shares, and not for the counts.", "The d shell of Ca is wide enough to take in part of the neighbours' states, so its weight at the Fermi level can be too high.", "These states are calculated without spin–orbit coupling, which would split In 5p."], "values": {"filled_shells": {"In 5s": {"electrons_per_atom": 1.7, "centre_eV": -5.12, "lower_mark_eV": -6.0, "upper_mark_eV": -2.3}, "In 5p": {"electrons_per_atom": 3.7, "centre_eV": -1.15, "lower_mark_eV": -2.6, "upper_mark_eV": -0.3}}, "states_at_the_fermi_level_per_eV_per_atom": 0.71, "mean_states_per_eV_per_atom_in_ranges_from_the_fermi_level": {"−1.5 to 0 eV": 0.65, "−0.3 to 0 eV": 0.74, "0 to 0.3 eV": 0.7, "0 to 1.5 eV": 0.79}, "shares_at_the_fermi_level_percent": {"Ca 3d": 55, "In 5p": 10, "the rest": 35}, "states_at_the_fermi_level_per_eV_per_atom_of_its_element": {"Ca 3d": 0.66, "In 5s": 0.014, "In 5p": 0.69}}, "structure": {"cell": {"a": 9.819, "b": 5.674, "c": 12.235, "beta": 107.53}, "sites": [["Ca", "2e", 0.027, 0.25, 0.405], ["Ca", "2e", 0.2727, 0.25, 0.9952], ["Ca", "2e", 0.3496, 0.25, 0.3069], ["Ca", "2e", 0.4207, 0.25, 0.6147], ["Ca", "2e", 0.6439, 0.25, 0.1799], ["Ca", "2e", 0.8653, 0.25, 0.8212], ["Mg", "2e", 0.1335, 0.25, 0.7089], ["Mg", "2e", 0.7402, 0.25, 0.5187], ["Mg", "2e", 0.9478, 0.25, 0.1076], ["In", "2e", 0.5705, 0.25, 0.8838]], "relaxed_in": "r²SCAN", "starting_structure": "a calculated one from the Alexandria database"}, "ground_state": {"method": "r²SCAN", "program": "our DFT code", "energy_above_hull_meV_per_atom": 52, "magnetic_order": "none"}, "notes_on_the_results": {"notes": ["Within 1.5 eV of the Fermi level the density of states, per eV and atom and averaged over about 0.1 eV, is highest (1.10) at +1.30 eV. Within 1.5 eV of the Fermi level it is lowest (0.39) at the lower end of that range."]}, "run_times": {"this_property": ["Our DFT code, r²SCAN single point with density of states, 2 runs (20 atoms, 72 k-points, 504-point k-mesh for the density of states): 2.5 to 3.4 min each on 16 vCPUs (Intel Xeon).", "Of these, the runs added for the analysis of the shells (methods run: r²SCAN) used 54 vCPU-minutes.", "Of these, the runs added for the analysis of the Fermi level (methods run: r²SCAN) used 41 vCPU-minutes.", "A calculation may also rest on runs that weren't added for it."]}}